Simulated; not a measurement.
{"case": "C in place of Ge or Si at the interface of Si₀.₇₅Ge₀.₂₅ on Si(110)", "method": "The results below are calculated by density functional theory, and not measured. Each follows the name of its functional. The learned potential PET-MAD relaxed 239 starting structures. From its lowest, r²SCAN in our DFT code (PAW, 500 eV, Gaussian smearing of 0.1 eV) relaxed 16 to 0.02 eV/Å on a shifted 3×3 k-mesh, and gave the listed sites' values on 5×5. The cell keeps the clean superlattice's size. HSE06, also in our DFT code, ran on the whole cell at r²SCAN's structures. Its value is its difference from r²SCAN on 3×3, added to r²SCAN's. Taking that on 2×2 instead moves the energies and shifts that are given by up to 0.01 eV. Band edges are the bulk crystal's in the same functional, placed in the cell by the potential at its atoms. For the lower density, only each region's lowest site, and any undistorted rival of a distorted one, were relaxed again by r²SCAN in a wider cell, with spin where they had it and values on 2×3. The meshes leave a change of under about 0.03 eV between the densities unresolved. A site has spin only where a moment is given. Nothing has spin–orbit coupling.", "check_against_measurements": "Eight partition energies, of B, P and As between Si or Ge and SiGe and of Be and Zn at junctions on GaAs and InP, were compared with values worked out from measured concentrations, after scaling to the measured alloy where that differed. r²SCAN had the preferred side right in all eight and missed them by 0.05 eV (root mean square), and HSE06 by 0.07 eV, against 0.12 eV for guessing no preference. Arsenic was tested only against Ge, and the values on Si are means over two ordered alloys, of which that with 25% Ge gave P no preference. No measurement tested the segregation energies to the interface itself, the shifts, the offsets, any interstitial, any other dopant or host, or any other sort of junction.", "numerical_checks": "In 13 cases at such junctions, r²SCAN single points in VASP came within 0.02 eV of our DFT code's for one segregation energy each and any shift, and a finer k-mesh moved those by up to 0.02 eV. A longer search found no lower site for that energy. In eight more, with Li, Na, Cu, Br, Tl, Pb, Sc and Cd, r²SCAN in VASP came within 0.03 eV.", "limits": "This is one ordered interface at 0 K, with one dopant atom in each cell. It has no steps, dislocations, vacancies, clusters or second phases, which can dominate a real sample, and nothing tests whether so much of the dopant would dissolve.", "interface": "Calculated figures here are r²SCAN's, unless another method is named. The cell is a coherent (110) superlattice of 27 Å of Si and 27 Å of Si₀.₇₅Ge₀.₂₅, in the diamond structure, at r²SCAN's lattice constant of Si (a = 5.444 Å). The Si₀.₇₅Ge₀.₂₅ is compressed by 0.9% in the plane. The Si₀.₇₅Ge₀.₂₅ is an ordered stand-in for the random alloy, in which every atom has one Ge and three Si neighbours. The atoms and the period were relaxed in r²SCAN from the ideal lattice's sites. No intermixed or stepped interface was tried, and there are no dislocations.", "definitions": "The segregation energy is that of the cell with C on the lowest site found at the interface, less that with it on the lowest found in one side's interior, both in place of Ge or Si. It is negative where the dopant prefers the interface, which reaches from about 5.0 Å under the boundary to 3.9 Å over it. The boundary is the height at which Si, below, meets Si₀.₇₅Ge₀.₂₅. The energies in sites count from that lowest site at the interface. Every cell is neutral and has one dopant, so in an interior too the dopants form a sheet. Its carriers can pass to the other side, 1 to 2 nm away, so that reference isn't a bulk crystal's at a set Fermi level. The shift is the rise that the dopant gives to the bands of Si₀.₇₅Ge₀.₂₅ against those of Si, from the electrostatic potential at each side's deep atoms, followed along its slope to the boundary. Only one of the cell's two interfaces is doped. An offset is the edge of Si₀.₇₅Ge₀.₂₅ less that of Si. C was also tried as an interstitial, with DFT only where the potential put that near the lowest. Sites that replace different atoms are compared at the chemical potentials that the crystals Si and Si₃Ge set.", "warnings": ["The alloy is one ordered arrangement. In r²SCAN two such alloys on Si departed from a steady trend with Ge by about 0.1 eV in the conduction offset and 0.06 eV in donors' energies, so smaller values needn't have a random alloy's sign."], "dopant_density_in_1e14_per_cm2": 1.19, "segregation_energy_eV": {"from the interior of Si": {"r2SCAN": -0.07, "HSE06": -0.07}, "from the interior of Si₀.₇₅Ge₀.₂₅": {"r2SCAN": -0.05, "HSE06": -0.03}}, "band_offset_shift_eV": {"r2SCAN": -0.01, "HSE06": -0.01}, "lowest_site_at_the_interface": {"relaxed_in": "r2SCAN", "place": "the first atomic layer of Si", "sort": "in place of Si", "height_over_the_boundary_A": -1.0, "neighbours": "4 Si at 2.00 to 2.01 Å", "replaces_atom": 111}, "partition_energy_eV": {"inside Si₀.₇₅Ge₀.₂₅ less inside Si": {"r2SCAN": -0.01, "HSE06": -0.04}}, "band_offsets_eV": {"r2SCAN": {"clean": {"valence": 0.18, "conduction": -0.09}, "doped": {"valence": 0.17, "conduction": -0.1}}, "HSE06": {"clean": {"valence": 0.2, "conduction": -0.09}, "doped": {"valence": 0.19, "conduction": -0.1}}}, "at_a_lower_density_in_r2SCAN": {"dopant_density_in_1e14_per_cm2": 0.6, "segregation_energy_eV": {"from the interior of Si": -0.06, "from the interior of Si₀.₇₅Ge₀.₂₅": -0.06}, "band_offset_shift_eV": 0.0, "neighbours_at_the_interface": "4 Si at 2.01 Å"}, "sites": [{"relaxed_in": "r2SCAN", "place": "the interior of Si", "sort": "in place of Si", "height_over_the_boundary_A": -14.4, "neighbours": "4 Si at 2.01 to 2.02 Å", "replaces_atom": 49, "counts_as_the_interface": false, "energy_eV": {"r2SCAN": 0.07, "HSE06": 0.07}}, {"relaxed_in": "r2SCAN", "place": "the fifth atomic layer of Si", "sort": "in place of Si", "height_over_the_boundary_A": -8.7, "neighbours": "4 Si at 2.00 to 2.02 Å", "replaces_atom": 73, "counts_as_the_interface": false, "energy_eV": {"r2SCAN": 0.06}}, {"relaxed_in": "r2SCAN", "place": "the third atomic layer of Si", "sort": "in place of Si", "height_over_the_boundary_A": -4.8, "neighbours": "4 Si at 2.00 to 2.02 Å", "replaces_atom": 93, "counts_as_the_interface": true, "energy_eV": {"r2SCAN": 0.04}, "band_offset_shift_eV": {"r2SCAN": 0.01}}, {"relaxed_in": "r2SCAN", "place": "the second atomic layer of Si", "sort": "in place of Si", "height_over_the_boundary_A": -2.9, "neighbours": "4 Si at 2.00 to 2.01 Å", "replaces_atom": 103, "counts_as_the_interface": true, "energy_eV": {"r2SCAN": 0.01, "HSE06": 0.01}, "band_offset_shift_eV": {"r2SCAN": 0.0, "HSE06": 0.0}}, {"relaxed_in": "r2SCAN", "place": "the first atomic layer of Si", "sort": "in place of Si", "height_over_the_boundary_A": -1.0, "neighbours": "4 Si at 2.00 to 2.01 Å", "replaces_atom": 111, "counts_as_the_interface": true, "energy_eV": {"r2SCAN": 0.0, "HSE06": 0.0}, "band_offset_shift_eV": {"r2SCAN": -0.01, "HSE06": -0.01}}, {"relaxed_in": "r2SCAN", "place": "the first atomic layer of Si₀.₇₅Ge₀.₂₅", "sort": "in place of Si", "height_over_the_boundary_A": 1.0, "neighbours": "4 Si at 2.01 Å", "replaces_atom": 113, "counts_as_the_interface": true, "energy_eV": {"r2SCAN": 0.01}, "band_offset_shift_eV": {"r2SCAN": 0.0}}, {"relaxed_in": "r2SCAN", "place": "the interior of Si₀.₇₅Ge₀.₂₅", "sort": "in place of Ge", "height_over_the_boundary_A": 12.6, "neighbours": "3 Si at 1.99 Å and 1 Ge at 2.11 Å", "replaces_atom": 167, "counts_as_the_interface": false, "energy_eV": {"r2SCAN": 0.05, "HSE06": 0.03}}, {"relaxed_in": "r2SCAN", "place": "the interior of Si₀.₇₅Ge₀.₂₅", "sort": "in place of Si", "height_over_the_boundary_A": 12.7, "neighbours": "3 Si at 1.99 Å and 1 Ge at 2.12 Å", "replaces_atom": 161, "counts_as_the_interface": false, "energy_eV": {"r2SCAN": 0.13}}], "change_in_an_electrons_potential_energy": {"about": "In r²SCAN, with the dopant on that lowest site: the median over the other atoms in slices of 4 Å, against the deep atoms of Si.", "height_over_the_boundary_A": [-25, -21, -17, -13, -10, -6, -2, 2, 6, 10, 14, 18, 21, 25], "eV": [0.0, 0.0, 0.0, 0.0, 0.0, 0.0, -0.02, -0.02, 0.0, 0.0, 0.0, 0.0, 0.0, 0.0]}, "structures": {"about": "Cartesian positions in Å, both relaxed in r²SCAN. The doped one has the lowest site at the interface, and began from PET-MAD's relaxed structure. Atoms count from 1.", "cell": [[9.4299, 0.0, 0.0], [3.1433, 8.8906, 0.0], [0.0, 0.0, 54.2579]], "boundary_z": 26.69, "clean": ["Si -0.015 0.019 0.723", "Si 6.272 4.464 0.723", "Si 7.082 6.674 0.694", "Si 0.796 2.229 0.694", "Si 7.061 -0.008 0.693", "Si 3.918 4.437 0.693", "Si 3.150 2.212 0.707", "Si 9.436 6.657 0.707", "Si 3.925 7.783 2.631", "Si 7.069 3.338 2.630", "Si 6.284 7.782 2.619", "Si 9.428 3.337 2.619", "Si 6.284 1.113 2.619", "Si 3.141 5.558 2.619", "Si 3.930 1.110 2.634", "Si 10.217 5.555 2.634", "Si 3.139 2.227 4.552", "Si 9.427 6.672 4.551", "Si 7.069 6.668 4.545", "Si 0.782 2.223 4.546", "Si 7.073 0.002 4.546", "Si 3.929 4.448 4.546", "Si 0.000 0.000 4.557", "Si 6.286 4.445 4.557", "Si 3.926 1.113 6.475", "Si 10.213 5.559 6.475", "Si 6.285 7.780 6.472", "Si 9.428 3.336 6.473", "Si 3.928 7.780 6.479", "Si 7.071 3.335 6.480", "Si 6.285 1.113 6.472", "Si 3.141 5.558 6.472", "Si -0.002 0.001 8.402", "Si 6.284 4.447 8.402", "Si 7.071 6.669 8.398", "Si 0.784 2.224 8.399", "Si 7.070 0.001 8.398", "Si 3.926 4.446 8.398", "Si 3.141 2.224 8.400", "Si 9.428 6.669 8.401", "Si 3.927 7.781 10.326", "Si 7.070 3.336 10.326", "Si 6.285 7.781 10.324", "Si 9.428 3.336 10.324", "Si 6.285 1.113 10.324", "Si 3.142 5.558 10.324", "Si 3.928 1.112 10.325", "Si 10.214 5.558 10.325", "Si 3.141 2.223 12.250", "Si 9.428 6.669 12.249", "Si 7.070 6.669 12.249", "Si 0.784 2.224 12.249", "Si 7.070 0.001 12.249", "Si 3.927 4.446 12.249", "Si -0.002 0.001 12.250", "Si 6.284 4.446 12.251", "Si 3.927 1.113 14.175", "Si 10.214 5.558 14.175", "Si 6.285 7.781 14.175", "Si 9.428 3.335 14.175", "Si 3.928 7.780 14.174", "Si 7.071 3.335 14.174", "Si 6.285 1.112 14.175", "Si 3.142 5.558 14.175", "Si -0.001 0.001 16.098", "Si 6.285 4.446 16.099", "Si 7.071 6.669 16.100", "Si 0.784 2.223 16.100", "Si 7.071 0.001 16.101", "Si 3.927 4.447 16.100", "Si 3.142 2.224 16.099", "Si 9.428 6.669 16.100", "Si 3.928 7.780 18.023", "Si 7.071 3.335 18.023", "Si 6.285 7.780 18.025", "Si 9.429 3.335 18.026", "Si 6.285 1.112 18.026", "Si 3.142 5.557 18.027", "Si 3.927 1.113 18.024", "Si 10.214 5.557 18.024", "Si 3.142 2.222 19.949", "Si 9.429 6.668 19.949", "Si 7.071 6.670 19.952", "Si 0.785 2.224 19.952", "Si 7.071 0.000 19.952", "Si 3.929 4.445 19.952", "Si -0.001 0.002 19.945", "Si 6.285 4.447 19.945", "Si 3.930 1.110 21.873", "Si 10.217 5.555 21.873", "Si 6.284 7.779 21.879", "Si 9.427 3.334 21.879", "Si 3.926 7.782 21.868", "Si 7.070 3.336 21.867", "Si 6.287 1.113 21.878", "Si 3.144 5.558 21.877", "Si 0.000 -0.002 23.793", "Si 6.287 4.443 23.793", "Si 7.073 6.667 23.804", "Si 0.787 2.222 23.804", "Si 7.071 0.000 23.804", "Si 3.929 4.446 23.805", "Si 3.141 2.227 23.791", "Si 9.427 6.672 23.791", "Si 3.941 7.763 25.700", "Si 7.084 3.317 25.700", "Si 6.295 7.789 25.729", "Si 9.438 3.343 25.729", "Si 6.274 1.107 25.730", "Si 3.131 5.552 25.730", "Si 3.920 1.123 25.716", "Si 10.207 5.568 25.717", "Si 3.149 2.214 27.658", "Si 9.435 6.659 27.658", "Si 7.085 6.703 27.667", "Si 0.799 2.258 27.667", "Si 7.035 -0.001 27.667", "Si 3.892 4.444 27.667", "Ge -0.014 0.020 27.631", "Ge 6.273 4.465 27.631", "Si 3.937 1.100 29.586", "Si 10.224 5.545 29.586", "Si 6.313 7.774 29.617", "Si 9.456 3.328 29.617", "Ge 3.931 7.776 29.623", "Ge 7.075 3.331 29.623", "Si 6.283 1.084 29.617", "Si 3.139 5.530 29.617", "Si -0.003 0.005 31.581", "Si 6.283 4.451 31.580", "Si 7.046 6.670 31.565", "Si 0.760 2.225 31.566", "Si 7.080 0.026 31.566", "Si 3.936 4.472 31.566", "Ge 3.138 2.232 31.533", "Ge 9.424 6.676 31.532", "Si 3.937 7.769 33.492", "Si 7.080 3.324 33.492", "Si 6.283 7.753 33.515", "Si 9.427 3.308 33.515", "Si 6.313 1.106 33.515", "Si 3.169 5.551 33.515", "Ge 3.934 1.104 33.529", "Ge 10.220 5.550 33.529", "Si 3.139 2.230 35.480", "Si 9.425 6.675 35.481", "Si 7.078 6.693 35.465", "Si 0.792 2.247 35.465", "Si 7.047 0.003 35.465", "Si 3.904 4.448 35.465", "Ge -0.004 0.006 35.440", "Ge 6.283 4.451 35.440", "Si 3.936 1.102 37.393", "Si 10.223 5.547 37.392", "Si 6.312 7.774 37.415", "Si 9.456 3.329 37.414", "Ge 3.933 7.771 37.436", "Ge 7.078 3.326 37.435", "Si 6.283 1.085 37.415", "Si 3.140 5.530 37.415", "Si -0.006 0.008 39.385", "Si 6.281 4.453 39.384", "Si 7.047 6.672 39.365", "Si 0.760 2.227 39.365", "Si 7.077 0.024 39.365", "Si 3.934 4.470 39.365", "Ge 3.139 2.228 39.342", "Ge 9.425 6.673 39.341", "Si 3.935 7.770 41.296", "Si 7.079 3.325 41.295", "Si 6.282 7.753 41.316", "Si 9.426 3.308 41.316", "Si 6.312 1.106 41.315", "Si 3.169 5.552 41.315", "Ge 3.934 1.104 41.338", "Ge 10.220 5.550 41.338", "Si 3.136 2.231 43.287", "Si 9.423 6.676 43.287", "Si 7.076 6.692 43.266", "Si 0.789 2.247 43.266", "Si 7.046 0.004 43.266", "Si 3.903 4.450 43.265", "Ge -0.005 0.005 43.245", "Ge 6.281 4.450 43.244", "Si 3.934 1.103 45.199", "Si 10.221 5.549 45.199", "Si 6.313 7.775 45.215", "Si 9.456 3.330 45.215", "Ge 3.934 7.772 45.240", "Ge 7.077 3.327 45.240", "Si 6.281 1.086 45.216", "Si 3.138 5.531 45.215", "Si -0.008 0.010 47.188", "Si 6.279 4.455 47.188", "Si 7.047 6.672 47.166", "Si 0.760 2.227 47.166", "Si 7.076 0.025 47.165", "Si 3.932 4.470 47.165", "Ge 3.139 2.228 47.151", "Ge 9.426 6.673 47.151", "Si 3.932 7.773 49.100", "Si 7.076 3.328 49.100", "Si 6.279 7.753 49.114", "Si 9.423 3.308 49.114", "Si 6.313 1.108 49.114", "Si 3.170 5.553 49.114", "Ge 3.935 1.102 49.148", "Ge 10.222 5.549 49.149", "Si 3.134 2.234 51.095", "Si 9.420 6.680 51.095", "Si 7.074 6.695 51.063", "Si 0.788 2.250 51.063", "Si 7.045 0.005 51.064", "Si 3.902 4.451 51.064", "Ge -0.003 0.003 51.057", "Ge 6.283 4.449 51.057", "Si 3.921 1.121 53.023", "Si 10.208 5.566 53.023", "Si 6.323 7.781 53.014", "Si 9.467 3.336 53.014", "Ge 3.941 7.761 53.052", "Ge 7.085 3.316 53.051", "Si 6.271 1.078 53.013", "Si 3.128 5.523 53.013"], "doped": ["Si -0.033 0.035 0.720", "Si 6.253 4.480 0.720", "Si 7.061 6.693 0.691", "Si 0.775 2.247 0.691", "Si 7.041 0.010 0.691", "Si 3.898 4.456 0.691", "Si 3.130 2.230 0.705", "Si 9.416 6.675 0.704", "Si 3.905 7.801 2.633", "Si 7.048 3.356 2.633", "Si 6.265 7.798 2.621", "Si 9.408 3.353 2.621", "Si 6.264 1.130 2.621", "Si 3.121 5.575 2.621", "Si 3.909 1.128 2.636", "Si 10.196 5.573 2.635", "Si 3.120 2.243 4.559", "Si 9.407 6.688 4.558", "Si 7.048 6.686 4.553", "Si 0.762 2.241 4.553", "Si 7.051 0.021 4.553", "Si 3.908 4.466 4.553", "Si -0.020 0.016 4.564", "Si 6.266 4.462 4.564", "Si 3.906 1.131 6.489", "Si 10.193 5.576 6.486", "Si 6.265 7.797 6.485", "Si 9.409 3.352 6.485", "Si 3.907 7.798 6.492", "Si 7.051 3.353 6.492", "Si 6.265 1.129 6.485", "Si 3.122 5.574 6.485", "Si -0.022 0.017 8.419", "Si 6.265 4.463 8.419", "Si 7.051 6.687 8.415", "Si 0.764 2.241 8.416", "Si 7.050 0.019 8.415", "Si 3.907 4.464 8.416", "Si 3.123 2.239 8.421", "Si 9.409 6.685 8.417", "Si 3.907 7.797 10.348", "Si 7.051 3.353 10.348", "Si 6.266 7.797 10.346", "Si 9.410 3.351 10.346", "Si 6.266 1.129 10.346", "Si 3.123 5.573 10.346", "Si 3.907 1.130 10.353", "Si 10.194 5.575 10.346", "Si 3.123 2.239 12.285", "Si 9.410 6.685 12.275", "Si 7.051 6.687 12.275", "Si 0.765 2.240 12.277", "Si 7.051 0.018 12.275", "Si 3.908 4.463 12.277", "Si -0.021 0.016 12.277", "Si 6.267 4.462 12.277", "Si 3.907 1.130 14.220", "Si 10.195 5.573 14.203", "Si 6.266 7.796 14.206", "Si 9.411 3.349 14.207", "Si 3.908 7.796 14.206", "Si 7.052 3.352 14.206", "Si 6.266 1.128 14.206", "Si 3.124 5.572 14.207", "Si -0.022 0.016 16.135", "Si 6.267 4.463 16.135", "Si 7.052 6.687 16.134", "Si 0.766 2.239 16.138", "Si 7.049 0.017 16.134", "Si 3.908 4.461 16.138", "Si 3.124 2.237 16.158", "Si 9.411 6.682 16.131", "Si 3.907 7.793 18.060", "Si 7.055 3.351 18.060", "Si 6.265 7.798 18.062", "Si 9.412 3.346 18.068", "Si 6.264 1.129 18.062", "Si 3.125 5.568 18.068", "Si 3.906 1.131 18.101", "Si 10.195 5.574 18.062", "Si 3.120 2.241 20.047", "Si 9.404 6.691 19.983", "Si 7.042 6.689 19.990", "Si 0.765 2.228 19.998", "Si 7.049 0.027 19.990", "Si 3.918 4.457 19.998", "Si -0.025 0.000 19.991", "Si 6.282 4.460 19.991", "Si 3.906 1.129 21.997", "Si 10.197 5.568 21.896", "Si 6.244 7.809 21.911", "Si 9.450 3.337 21.936", "Si 3.874 7.782 21.933", "Si 7.075 3.378 21.933", "Si 6.259 1.152 21.911", "Si 3.120 5.530 21.936", "Si -0.084 0.044 23.837", "Si 6.259 4.529 23.837", "Si 7.047 6.782 23.861", "Si 0.831 2.211 23.870", "Si 6.959 0.052 23.861", "Si 3.910 4.389 23.870", "Si 3.222 2.095 24.079", "Si 9.394 6.703 23.794", "Si 3.976 7.846 25.691", "Si 6.979 3.303 25.691", "Si 6.369 8.139 25.720", "Si 9.369 3.347 25.719", "Si 5.905 1.144 25.720", "Si 3.138 5.608 25.719", "C 3.892 1.148 25.709", "Si 10.182 5.589 25.704", "Si 3.228 2.087 27.351", "Si 9.405 6.688 27.632", "Si 7.063 6.820 27.593", "Si 0.845 2.249 27.581", "Si 6.918 0.050 27.593", "Si 3.870 4.387 27.580", "Ge -0.106 0.070 27.565", "Ge 6.242 4.559 27.564", "Si 3.913 1.120 29.441", "Si 10.204 5.560 29.543", "Si 6.272 7.807 29.564", "Si 9.479 3.333 29.539", "Ge 3.876 7.775 29.532", "Ge 7.081 3.373 29.532", "Si 6.252 1.125 29.564", "Si 3.115 5.500 29.539", "Si -0.028 0.003 31.512", "Si 6.280 4.464 31.512", "Si 7.014 6.692 31.508", "Si 0.737 2.229 31.499", "Si 7.057 0.054 31.508", "Si 3.926 4.484 31.499", "Ge 3.113 2.252 31.413", "Ge 9.396 6.703 31.478", "Si 3.913 7.783 33.434", "Si 7.062 3.342 33.434", "Si 6.260 7.771 33.459", "Si 9.409 3.320 33.452", "Si 6.291 1.125 33.459", "Si 3.152 5.563 33.452", "Ge 3.911 1.124 33.431", "Ge 10.199 5.567 33.469", "Si 3.120 2.243 35.403", "Si 9.406 6.688 35.428", "Si 7.058 6.713 35.412", "Si 0.772 2.265 35.407", "Si 7.023 0.020 35.412", "Si 3.882 4.464 35.407", "Ge -0.028 0.023 35.384", "Ge 6.262 4.470 35.384", "Si 3.914 1.120 37.329", "Si 10.202 5.564 37.345", "Si 6.293 7.791 37.365", "Si 9.437 3.344 37.363", "Ge 3.913 7.789 37.383", "Ge 7.057 3.344 37.383", "Si 6.262 1.101 37.365", "Si 3.120 5.545 37.363", "Si -0.026 0.023 39.338", "Si 6.262 4.469 39.338", "Si 7.026 6.690 39.320", "Si 0.739 2.243 39.318", "Si 7.056 0.043 39.320", "Si 3.914 4.488 39.318", "Ge 3.119 2.245 39.288", "Ge 9.405 6.691 39.298", "Si 3.914 7.788 41.255", "Si 7.058 3.344 41.255", "Si 6.262 7.770 41.275", "Si 9.406 3.324 41.274", "Si 6.293 1.124 41.275", "Si 3.150 5.568 41.274", "Ge 3.913 1.123 41.291", "Ge 10.200 5.567 41.298", "Si 3.118 2.247 43.248", "Si 9.404 6.693 43.252", "Si 7.056 6.712 43.231", "Si 0.770 2.266 43.230", "Si 7.025 0.022 43.231", "Si 3.883 4.467 43.230", "Ge -0.025 0.023 43.209", "Ge 6.262 4.469 43.209", "Si 3.913 1.122 45.168", "Si 10.200 5.567 45.170", "Si 6.292 7.793 45.186", "Si 9.436 3.347 45.185", "Ge 3.913 7.790 45.210", "Ge 7.057 3.345 45.210", "Si 6.261 1.102 45.186", "Si 3.118 5.547 45.185", "Si -0.027 0.026 47.163", "Si 6.260 4.472 47.163", "Si 7.025 6.691 47.141", "Si 0.739 2.246 47.141", "Si 7.055 0.045 47.141", "Si 3.912 4.490 47.141", "Ge 3.119 2.246 47.126", "Ge 9.405 6.691 47.127", "Si 3.911 7.793 49.081", "Si 7.055 3.348 49.081", "Si 6.259 7.770 49.096", "Si 9.403 3.325 49.095", "Si 6.293 1.126 49.096", "Si 3.150 5.571 49.096", "Ge 3.914 1.122 49.128", "Ge 10.200 5.567 49.129", "Si 3.115 2.251 51.081", "Si 9.401 6.697 51.081", "Si 7.055 6.714 51.050", "Si 0.768 2.269 51.050", "Si 7.024 0.024 51.050", "Si 3.880 4.470 51.050", "Ge -0.024 0.021 51.044", "Ge 6.263 4.467 51.044", "Si 3.901 1.140 53.015", "Si 10.187 5.585 53.015", "Si 6.303 7.799 53.005", "Si 9.446 3.353 53.005", "Ge 3.921 7.779 53.042", "Ge 7.064 3.334 53.042", "Si 6.252 1.094 53.005", "Si 3.108 5.540 53.005"]}, "run_times": ["r²SCAN relaxation in our DFT code, 17 runs (224 atoms): 134 to 323 s each on 16 vCPUs (AMD EPYC).", "search of the dopant's sites with the learned potential PET-MAD (224 atoms): 797 s on 16 vCPUs (AMD EPYC).", "r²SCAN single point in our DFT code, 29 runs (2 to 224 atoms): 4 to 593 s each on 16 vCPUs (AMD EPYC).", "HSE06 single point in our DFT code, 5 runs (224 atoms): 262 to 529 s each on 60 vCPUs (AMD EPYC, Intel Xeon).", "HSE06 single point in our DFT code, 5 runs (224 atoms): 109 to 132 s each on 32 vCPUs (AMD EPYC).", "HSE06 single point in our DFT code, 2 runs (2 to 8 atoms): 7 to 12 s each on 16 vCPUs (AMD EPYC).", "r²SCAN relaxation in our DFT code, 4 runs (448 atoms): 118 to 361 s each on 32 vCPUs (AMD EPYC).", "r²SCAN single point in our DFT code, 4 runs (448 atoms): 191 to 312 s each on 32 vCPUs (AMD EPYC).", "r²SCAN band edges of a bulk crystal in our DFT code, 4 runs (2 to 8 atoms): 4 to 16 s each on 16 vCPUs (AMD EPYC).", "HSE06 band edges of a bulk crystal in our DFT code, 2 runs (2 to 8 atoms): 6 to 18 s each on 16 vCPUs (AMD EPYC)."]}